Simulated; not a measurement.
{"formula": "La3RhZn", "space_group": "Fmmm", "property": "relaxed structure and formation energy", "method": {"name": "r²SCAN", "program": "dft", "known_error": "On alloys and other crystals with few anions or none in our tests, it missed measured formation enthalpies by 0.05 eV per atom and volumes by 1.5% on average. Its competing phases and elements may have used any of our builds. Put on one zero, their energies agreed within 0.13 meV per atom in nine of ten, but about one magnetic run in fifty ended in another state."}, "notes": ["A learned potential took the relaxation's first steps, and DFT finished it. No distortion of lower symmetry was looked for, except any that an order of spins or orbitals brings, so the crystal may be unstable against one.", "The hull is built from a list of measured and predicted phases of these elements, in the same method. Most of those were relaxed by a learned potential and then loosely by DFT, which in a few left the potential's cell as it was.", "In our tests the cohesive energies of 22 transition metals missed by 0.4 eV per atom on average, and a compound carries its elements' errors in proportion.", "The states at the Fermi level are averaged over about 0.1 eV.", "A label such as La1 counts that element's sites, in the structure's order.", "The formation energy is relative to double hcp La, fcc Rh and hcp Zn.", "Our list of phases has no other structure of this formula, so none was compared."], "caution": "Some of these results are doubtful; see the notes after them.", "structure": {"cell": {"a": 6.663, "b": 9.656, "c": 16.564}, "sites": [["La", "8i", 0, 0, 0.2013], ["La", "16m", 0, 0.1932, 0.403], ["Rh", "8f", 0.25, 0.25, 0.25], ["Zn", "8g", 0.1846, 0, 0]], "relaxed_in": "r²SCAN", "before_relaxation": {"source": "a calculated one from the Alexandria database", "space_group": "Fmmm", "cell": {"a": 6.671, "b": 9.774, "c": 16.516}, "sites": [["La", "8i", 0, 0, 0.2001], ["La", "16m", 0, 0.1914, 0.4018], ["Rh", "8f", 0.25, 0.25, 0.25], ["Zn", "8g", 0.1879, 0, 0]]}}, "values": {"formation_energy_eV_per_atom": -0.458, "energy_above_hull_meV_per_atom": 47, "cohesive_energy_eV_per_atom": 4.2, "band_gap_eV": 0.0, "states_at_fermi_level_per_eV_per_atom": 0.78, "unenhanced_sommerfeld_coefficient_mJ_per_K2_per_mol_of_atoms": 1.83, "density_g_per_cm3": 7.29, "volume_Å3_per_atom": 26.64, "magnetic_order": "ferromagnetic", "kind_of_order_is_decided_in_this_method": false, "net_moment_μB_per_formula_unit": 0.21, "dimensions_of_bonding": 3, "is_polar": false, "nearest_neighbours_Å": {"Zn–Zn": 2.46, "La–Rh": 3.04}, "neighbours": {"La1": "4 Rh at 3.04 Å, 6 La (2 at 3.43, 2 at 3.70 and 2 at 3.83 Å) and 2 Zn at 3.55 Å", "La2": "2 Rh at 3.08 Å, 6 La at 3.21 to 3.83 Å and 4 Zn (2 at 3.24 and 2 at 3.59 Å)", "Rh": "8 La (4 at 3.04 and 4 at 3.08 Å) and 2 Rh at 3.33 Å", "Zn": "1 Zn at 2.46 Å and 10 La (4 at 3.24, 2 at 3.55 and 4 at 3.59 Å)"}, "lowest_mixture_of_other_formulas": [{"formula": "La7Rh3", "space_group": "P6_3mc", "share_of_atoms": 0.667, "formation_energy_eV_per_atom": -0.572, "structure_is_from": "the Materials Project"}, {"formula": "LaZn2", "space_group": "Imma", "share_of_atoms": 0.2, "formation_energy_eV_per_atom": -0.4, "structure_is_from": "the Materials Project"}, {"formula": "LaZn", "space_group": "Pm-3m", "share_of_atoms": 0.133, "formation_energy_eV_per_atom": -0.329, "structure_is_from": "the Materials Project"}], "energy_above_that_mixture_meV_per_atom": 47}, "notes_on_the_results": {"notes": ["Its moments are too faint for the states to be ranked, so the kind of order isn't decided.", "DFT often gives a metal weak moments that the real one lacks, so this one's may not be real."]}, "run_times": {"relaxation_and_ground_state": ["The learned potential PET-MAD, first guess at the structure, which DFT may not use (10 atoms): 13 s on 4 vCPUs (AMD EPYC).", "r²SCAN single point, 9 runs (10 atoms): from 14 s (135 k-points, light settings) to 83 s (135 k-points, spin-polarised, light settings) on 4 vCPUs (AMD EPYC), summing to 7.1 min.", "r²SCAN single point, 3 runs (spin-polarised): from 18 s (10 atoms, 135 k-points, light settings) to 72 s (20 atoms, 72 k-points, light settings) on 16 vCPUs (AMD EPYC), summing to 2.2 min.", "r²SCAN relaxation (10 atoms, 189 k-points, spin-polarised, 8 steps): 54 s on 16 vCPUs (AMD EPYC).", "r²SCAN single point with band energies (10 atoms, 300 k-points, bands at 147 k-points, spin-polarised): 51 s on 16 vCPUs (AMD EPYC).", "Together these used 92 vCPU-minutes."]}}